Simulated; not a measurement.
{"formula": "GdCo2Si2", "space_group": "I4/mmm", "property": "optical response and colour of a metal", "method": {"name": "r²SCAN", "program": "dft", "known_error": "In our tests on 21 metals, its reflectance near 633 nm missed the measured one by 4 percentage points in the median, but by 19 to 28 in copper, TiN and AuAl₂, and in an earlier test by 38 in VN."}, "notes": ["The spectrum is that of independent particles, without local fields or spin–orbit coupling. The free electrons' damping isn't calculated, but taken as 0.1 eV. The transitions between bands are smeared by 0.1 eV, and their lifetimes, which would smooth peaks and dips, are left out.", "A reflectance is a flat surface's at normal incidence, and the colour is that of its mirror reflection in daylight. They and ε are means over polarisations. The film is free-standing and has that mean ε, and the sunlight is AM1.5G. The sphere is far smaller than the wavelength, and a value for a range is a mean over photon energy.", "These are the figures of the magnetic order that is given, and can change much with that order. The plasma energy and colour can be far off if the moments are false. r²SCAN misplaces the f levels of Gd, so the transitions from or to them are unreliable.", "The lowest plasmon is taken as the first energy at which ε₁ rises through zero with an ε₂ under 2, or under 5 if that zero is sharp. The strongest peak of energy loss can lie far higher. Over 8 eV ε₁ often grazes zero, so the plasmon can be many eV wide, and another zero could have counted. Its energy hasn't been tested against measurement.", "The remaining notes are on the crystal's structure and ground state.", "r²SCAN can choose the wrong magnetic order in a metal."], "structure": {"cell": {"a": 3.863, "c": 9.795}, "sites": [["Gd", "2a", 0, 0, 0], ["Co", "4d", 0, 0.5, 0.25], ["Si", "4e", 0, 0, 0.3696]], "relaxed_in": "r²SCAN", "starting_structure": "a calculated one from the Materials Project"}, "values": {"unscreened_plasma_energy_of_free_electrons_eV": 3.15, "polarisation_of_plasmon_and_onset": "none, as they are those of the mean ε", "lowest_plasmon_eV": 17.89, "interband_onset_eV": null, "reflectance_percent": {"450 nm": 43, "550 nm": 44, "633 nm": 46, "650 nm": 48}, "permittivity_at_633_nm": {"ε1": -0.45, "ε2": 14}, "interband_ε2": {"0.5 eV": 60, "0.75 eV": 50, "1 eV": 32, "1.25 eV": 24, "1.5 eV": 17, "2 eV": 14, "3 eV": 11, "5 eV": 7.2}, "plasmonic_quality_−ε1/ε2_at_633_nm": 0.03, "colour_CIELAB": {"L*": 72, "a*": 1, "b*": 1, "C*": 2}, "sunlight_absorbed_by_an_opaque_piece_percent": 47, "daylight_through_a_10_nm_film_percent": 34, "width_of_hyperbolic_range_eV": 0.0, "absorption_of_a_small_sphere_in_water_um2_per_um3": {"400 to 700 nm": 17, "700 to 1350 nm": 6.9}, "mean_interband_ε2_from_800_to_2500_nm": 35}, "ground_state": {"method": "r²SCAN", "program": "dft", "energy_above_hull_meV_per_atom": 0, "magnetic_order": "antiferromagnetic"}, "notes_on_the_results": {"notes": ["The free electrons' plasma energy is 3.15 eV (3.2 across c and 3.1 along c). The mean ε₁ first rises through zero at 1.58 eV, but with an ε₂ of 17 that is too damped to count as a plasmon. The lowest zero that is sharp, or has little loss, is the plasmon at 17.89 eV.", "The mean ε₂ of the transitions between bands is already over 1 at 0.3 eV, the lowest energy that is looked at, so no onset is given. A clear window, in which it stays under 1 just above the plasmon, is looked for only where the plasmon lies under 5 eV.", "At 633 nm, by axis, ε is −1.3 + 18i across c and 1.3 + 6.7i along c. Depending on the polarisation, it reflects 54% across c and 32% along c, a contrast of 22 points.", "The absorption of a small sphere of it in water has no strong, clear peak between 0.5 and 5 eV, but rises to 46 μm² per μm³ by 5 eV. The sphere's plasmon needs ε₁ near −3.5 and a small ε₂.", "From 0.52 eV to 1.83 eV, ε₁ is negative for one polarisation and positive for another, and that is the widest of several such stretches. But to count as hyperbolic it has to be larger in size than ε₂ in both, and no such range is 0.05 eV wide. Within that stretch it comes nearest at 0.84 eV, where ε is 11 + 35i across c and −54 + 57i along c."]}, "run_times": {"this_property": ["r²SCAN single point with independent-particle optics (10 atoms, 588 k-points, 90 empty bands, spin-polarised): 66 min on 4 vCPUs (AMD EPYC)."]}}